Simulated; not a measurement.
{"formula": "Dy2S3", "space_group": "Pnma", "property": "the gap and the moments in a hybrid functional", "method": {"name": "a hybrid functional, starting from the crystal as relaxed in r²SCAN", "program": "dft", "settings": {"hybrid": "PBE0"}, "run_in": "PBE0", "as_run": ["The DFT code calculated the crystal as relaxed in r²SCAN, with no atom moved, in PBE0, which has 25% exact exchange at every range, with the rest of exchange and correlation from PBE."], "in_general": "Bands and any moments are made self-consistent in the hybrid from the ground state's magnetic order, with atoms held and without spin–orbit coupling. The less a crystal screens, the more exact exchange it needs. In our tests against 125 nonmagnetic solids' measured gaps, HSE06 was mostly nearer where PBE0 gave under 5 eV, which averaged 0.5 too wide. PBE0 was nearer above. Beyond 6.5 eV both fell short. The DFT code gives the levels and the moments, and our own scripts find the band edges among them.", "caveats": ["The 4f electrons of Dy are held in the core, so these bands lack their levels, some of which may really lie inside a gap.", "Our PAW files hold the 4f electrons of Dy in the core, as those of a trivalent ion, so its 4f moments and levels are left out unless a method treats that shell by name."]}, "notes": ["The DFT code calculated the crystal as relaxed in r²SCAN, with no atom moved, in PBE0, which has 25% exact exchange at every range, with the rest of exchange and correlation from PBE.", "The 4f electrons of Dy are held in the core, so these bands lack their levels, some of which may really lie inside a gap."], "structure": {"cell": {"a": 7.303, "b": 3.876, "c": 15.158}, "sites": [["Dy", "4c", 0.1392, 0.25, 0.2049], ["Dy", "4c", 0.2661, 0.25, 0.9575], ["S", "4c", 0.0105, 0.25, 0.3927], ["S", "4c", 0.1521, 0.25, 0.7816], ["S", "4c", 0.377, 0.25, 0.5679]], "relaxed_in": "r²SCAN", "starting_structure": "a measured one from the Crystallography Open Database"}, "values": {"band_gap_by_PBE0_in_eV": 2.15}, "notes_on_the_results": {"notes": ["Band gap (PBE0): 2.15 eV, indirect, from a point near k = (0.4, 0, 0) to Γ. The least direct gap is 2.19 eV, at Γ. r²SCAN's own gap is 1.03 eV, and its least direct gap is 1.07 eV. Here k is in the reciprocal axes of the conventional cell."]}, "run_times": {"this_calculation": ["PBE0 single point with band energies (20 atoms, 32 k-points, bands at 4 k-points): 2.0 min on 32 vCPUs (AMD EPYC)."]}}